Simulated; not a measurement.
{"fragment": "Ir(cyclo[CCH2CH2CHCHCH2CH2CH])Cp", "formula": "IrC13H16", "abbreviations": {"Cp": "cyclopentadienyl, C5H5"}, "face": "Ir(211)", "about": "Part of a network of reactions for the thermal atomic layer deposition of Ir on itself. The slab was cut from the crystal at rev-vdW-DF2's lattice (a = 3.859 Å), and is 8.5 Å thick, with its lowest 50% of atoms held. It has (111) terraces three atoms wide, between (100) steps. In rev-vdW-DF2's tests of this slab with Cl, CO and an adatom, a finer k-mesh than the energies' moved an energy of adsorption by up to 0.008 eV (0.4%), a wider cell (where the site was the same) by 0.009 eV (0.5%), and more held layers by 0.02 eV (1.2%), where the percentages are of those energies' mean size.", "method": "Plane-wave PAW DFT. rev-vdW-DF2 made the structures and vibrations, from starts that learned potentials proposed, and r²SCAN+rVV10, optB88-vdW and RPBE are single points on those structures. optB88-vdW is close kin to rev-vdW-DF2, so their agreement shows little, and RPBE has no dispersion, so it binds large fragments too weakly. A star marks what is adsorbed. Each fragment is alone in its cell on a clean face, where a film that grows is crowded and rough. Energies are electronic, with no zero-point energy unless they say so. The slab is Ir120, with its lowest 60 atoms held, in a cell of 1.82 nm² by 27.5 Å, with a dipole correction. Its k-mesh is 2×2 shifted for structures and 2×2 shifted for energies, which are extrapolated from a Gaussian smearing of 0.2 eV. Each energy had a search for lower electronic states. rev-vdW-DF2's also tested for a magnet, and the other methods have spin only where it found one. Free molecules and solids were relaxed in rev-vdW-DF2 too, in cells and meshes of their own, and each method has one cutoff for them and the slab. Atoms count as bonded within 1.22 times the sum of their covalent radii plus 0.1 Å, and hollows of different stacking aren't told apart. Wavenumbers are with the slab held still, so by the reduced mass the stretch of a bond to one of its atoms is too low, by up to about half where that atom is much the lighter.", "search": "The learned potential PET-MAD relaxed 112 starts, which were made by docking it at random sites. It then tried 96 changes to the lowest. Another learned potential relaxed 144 more starts. DFT relaxed 6 of the proposed structures. Its state came from none of those searches' starts, but from a second search or a saddle's descent.", "known_errors": ["Against 9 binding energies of H, O and small molecules on Ru, Rh and Ir, derived from measurements, the mean absolute error was 0.33 eV (29% of the mean size) in rev-vdW-DF2, 0.49 (43%) in r²SCAN+rVV10, 0.33 (29%) in optB88-vdW and 0.29 (25%) in RPBE. In rev-vdW-DF2, all of them were too strong. RPBE's error is mostly that of NH₃ and two alkanes, which it binds too weakly or not at all. In rev-vdW-DF2, 7 differences between them of over 0.2 eV (0.61 on average) were 25% off, and 100% had the right sign. So rev-vdW-DF2 missed our pass mark (0.2 eV and 25%, with differences under 50% off and 85% right in sign). Trends between faces are barely tested. No measured case had a halogen, a precursor or a large ligand, or was on Mo or a compound.", "In all 26 whole reactions that were checked against tabulated enthalpies (of metal halides, carbonyls and RuO₄), all four methods put the way from the gaseous precursor to the film too far uphill, by a mean 1.6 to 1.9 eV a molecule (47% to 57% of the mean size). Their spread doesn't show this error, and how it's shared among the steps is unknown.", "A random 75 early fragments were searched again, about three times as hard and from another seed. In rev-vdW-DF2 that found a state over 0.1 eV lower (3% of a mean formation energy) in 6 of them, by at most 0.8 eV. The larger ones among them had had about 50 to 65 starts on PET-MAD, where later ones have 112."], "first_starts_that_became_something_else_on_PET-MAD": {"Ir(cyclo[CCH2CH2CHCHCH2CH2CH])(cyclo[CCHCHCHCH])* + H*": 9, "Ir(cyclo[CCCH2CH2CHCHCH2CH2])(Cp)* + H*": 2, "Ir(cyclo[CCH2CH2CHCHCH2CH2CH])* + (Cp)*": 2, "Ir([CH]1[CH2][CH2][CH]2[CH][CH2][CH2][C]12)(Cp)*": 2, "others": 4}, "formation_energy_eV": {"reaction": "Ir(solid) + 13 CH4(g) → Ir(cyclo[CCH2CH2CHCHCH2CH2CH])(Cp)* + 18 H2(g)", "rev-vdW-DF2": 9.14, "r²SCAN+rVV10": 10.06, "optB88-vdW": 9.33, "RPBE": 13.99, "range": "4.85 eV, 46% of their mean size (0.92 eV without RPBE)", "signs": "agree"}, "in_rev-vdW-DF2": {"bonded": "Ir to 5 Ir; C to 1 Ir (×8)", "bonds_to_the_slab_Å": {"Ir1–Ir(s)": [2.55, 2.56, 2.6, 2.7, 2.73], "C2–Ir(s)": [2.18], "C4–Ir(s)": [2.2], "C6–Ir(s)": [2.24], "C10–Ir(s)": [2.26], "C12–Ir(s)": [2.13], "C13–Ir(s)": [2.16], "C21–Ir(s)": [2.2], "C23–Ir(s)": [2.13]}, "own_bonds_Å": {"C2–C4": 1.49, "C4–C6": 1.44, "Ir1–C8": 2.12, "C6–C8": 1.49, "C2–C10": 1.44, "C8–C10": 1.48, "Ir1–C12": 2.09, "C12–C13": 1.5, "C13–C15": 1.52, "C15–C18": 1.55, "C18–C21": 1.52, "C21–C23": 1.44, "C23–C25": 1.51, "C12–C28": 1.53, "C25–C28": 1.54}, "bader_charge_e": -0.18, "bader_charges_e": {"Ir1": 0.23, "C2": -0.09, "C4": -0.08, "C6": -0.09, "C8": -0.12, "C10": -0.09, "C12": -0.22, "C13": -0.1, "C15": 0.04, "C18": 0.04, "C21": -0.11, "C23": -0.1, "C25": 0.03, "C28": 0.05}, "work_function_eV": {"clean": 5.53, "with_it": 4.32}, "d_band_centre_of_the_bonded_atoms_when_clean_eV": -2.11, "largest_move_of_a_slab_atom_Å": 0.2, "wavenumbers_cm-1": "67 102 105 110 130 138 143 155 168 178 214 249 278 300 337 353 362 375 407 427 483 522 571 584 627 629 673 720 755 756 765 795 797 802 812 827 831 855 894 902 913 917 937 953 961 968 970 1002 1022 1023 1037 1110 1119 1145 1190 1200 1209 1223 1227 1244 1252 1256 1280 1308 1317 1327 1332 1348 1355 1383 1410 1416 1421 1440 2482 2867 2881 2884 2907 2914 2943 2949 2967 2986 3010 3035 3088 3095 3105 3111", "poses_and_their_eV_above_it_on_the_structures_mesh": [["Ir to 5 Ir; C to 1 Ir (×8)", 0.0], ["Ir to 5 Ir; C to 1 Ir (×6)", 0.56], ["Ir to 5 Ir; C to 1 Ir (×5); C to 2 Ir", 1.13], ["Ir to 5 Ir; C to 1 Ir (×6)", 1.15], ["Ir to 5 Ir; C to 1 Ir (×5)", 1.22], ["Ir to 3 Ir; C to 1 Ir (×5); C to 2 Ir", 1.23]], "structure_Å": "Ir1 0.00 0.00 0.71; C2 -2.94 -1.41 2.04; H3 -3.69 -2.17 2.26; C4 -3.28 0.04 2.04; H5 -4.30 0.40 2.22; C6 -2.09 0.78 2.38; H7 -2.09 1.79 2.79; C8 -0.98 -0.18 2.58; H9 -0.28 -0.01 3.41; C10 -1.55 -1.53 2.38; H11 -1.09 -2.43 2.79; C12 1.65 1.07 1.43; C13 1.28 2.53 1.41; H14 0.18 2.66 1.28; C15 1.69 3.46 2.54; H16 1.37 4.47 2.23; H17 1.07 3.22 3.42; C18 3.17 3.53 3.02; H19 3.37 4.59 3.26; H20 3.25 2.99 3.98; C21 4.33 3.04 2.16; H22 5.18 3.73 2.17; C23 4.72 1.66 2.08; H24 5.80 1.47 2.09; C25 3.93 0.49 2.63; H26 4.25 -0.45 2.06; H27 4.28 0.26 3.66; C28 2.39 0.52 2.64; H29 2.07 -0.52 2.79; H30 2.05 1.08 3.53; Ir(s) 0.39 -1.39 -1.39; Ir(s) -0.20 1.38 -1.43; Ir(s) 2.24 0.47 -0.53; Ir(s) -2.48 0.90 0.17; Ir(s) -1.92 -1.86 0.17; Ir(s) 1.74 3.13 -0.62; Ir(s) 4.19 2.26 0.11"}, "notes_on_the_results": {"doubts": ["It has a ring that lies on the slab, and holds its Ir by only one carbon, so it's well on the way to splitting."]}, "run_times": ["a search for a fragment's poses with the learned potential PET-MAD (150 atoms): 1,918 s on 16 vCPUs (AMD EPYC).", "relaxations with a learned potential, and not DFT (150 atoms): 48 s on one shared H100.", "rev-vdW-DF2 relaxation of a slab, 7 runs (120 to 150 atoms): 117 to 2,193 s each on 16 vCPUs (AMD EPYC, AMD EPYC 9755, Intel Xeon).", "rev-vdW-DF2 single point on a slab, with a search for lower electronic states, 3 runs (120 to 150 atoms): 104 to 1,254 s each on 16 vCPUs (AMD EPYC, AMD EPYC 9755).", "r²SCAN+rVV10 single point on a slab, with a search for lower electronic states, 2 runs (120 to 150 atoms): 311 to 655 s each on 16 vCPUs (AMD EPYC, AMD EPYC 9755).", "optB88-vdW single point on a slab, with a search for lower electronic states, 2 runs (120 to 150 atoms): 120 to 221 s each on 16 vCPUs (AMD EPYC, AMD EPYC 9755).", "RPBE single point on a slab, with a search for lower electronic states, 2 runs (120 to 150 atoms): 76 to 226 s each on 16 vCPUs (AMD EPYC, AMD EPYC 9755).", "rev-vdW-DF2 force constants of an adsorbate by finite differences in the DFT code, 5 runs (150 atoms): 3,842 to 5,412 s each on 16 vCPUs (AMD EPYC 9755)."]}